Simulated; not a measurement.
{"formula": "K2Fe(SO4)2·2H2O", "space_group": "P-1", "property": "Bader charges", "method": {"name": "r²SCAN+U (U = 2.5 eV on Fe), with Bader's analysis of the density", "program": "our DFT code", "known_error": "In our tests on over 100 crystals, our DFT code's and VASP's mean charges of an element differed by 0.01 e in the median, and by about 0.3 e at most, in perchlorates, where our DFT code's match a calculation with all the electrons."}, "notes": ["Sites are numbered by element in the order of the structure's list, and are given only where an element's atoms differ by 0.05 e or more.", "A Bader charge is not an oxidation state: in a salt it's usually smaller, and in an alloy it also counts how the atoms share the space.", "Our own script averages the atoms' charges, and gives any maximum of the density on a bond between two like atoms of a non-metal or metalloid to those atoms.", "The remaining notes are on the crystal's structure and ground state.", "In our tests on oxides, the gap in r²SCAN with a U missed measured ones by 0.5 eV on average, and was about as often too wide as too narrow.", "r²SCAN+U can choose the wrong magnetic order, or give one to a crystal that really has none."], "structure": {"cell": {"a": 5.384, "b": 6.466, "c": 7.277, "alpha": 110.37, "beta": 95.7, "gamma": 105.89}, "sites": [["K", "2i", 0.2841, 0.6777, 0.2618], ["Fe", "1a", 0, 0, 0], ["H", "2i", 0.1334, 0.9649, 0.6725], ["H", "2i", 0.1646, 0.1611, 0.3969], ["S", "2i", 0.3618, 0.6923, 0.7772], ["O", "2i", 0.0355, 0.0152, 0.3011], ["O", "2i", 0.1576, 0.7265, 0.9011], ["O", "2i", 0.2696, 0.4487, 0.6324], ["O", "2i", 0.4015, 0.857, 0.6749], ["O", "2i", 0.3877, 0.261, 0.0847]], "relaxed_in": "r²SCAN+U (U = 2.5 eV on Fe)", "starting_structure": "a calculated one from the Materials Project"}, "values": {"mean_charges_e": {"K": 0.9, "Fe": 1.56, "H": 0.63, "S": 4.06, "O": -1.4}, "charges_of_unlike_sites_e": {"O1": -1.24, "O2": -1.44, "O3": -1.44, "O4": -1.43, "O5": -1.44}, "mean_basin_volumes_Å3": {"K": 19.4, "Fe": 9.7, "H": 1.9, "S": 3.6, "O": 16.0}}, "ground_state": {"method": "r²SCAN+U", "program": "our DFT code", "energy_above_hull_meV_per_atom": 0, "magnetic_order": "antiferromagnetic"}, "run_times": {"this_property": ["Our DFT code, r²SCAN+U single point with Bader charges (38 atoms, 105 k-points, spin-polarised): 1.9 min on 16 vCPUs (AMD EPYC)."]}}